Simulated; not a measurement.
{"molecule": "Ru(EtCp)Et(CO)2", "what": "The cross section and rate for the ionisation of dicarbonyl(ethyl)(ethylcyclopentadienyl)ruthenium by electrons, with its polarisability, in the gas", "formula": "C11H14O2Ru", "ligands": {"EtCp": "ethylcyclopentadienyl", "Et": "ethyl", "CO": "carbonyl"}, "about": "Each species is calculated as one molecule in vacuum, in its lowest form found. Molecules are chosen to fill series, and some have never been made.", "series": ["The ions of Ru(EtCp)Et(CO)ₙ, in the gas"], "method": {"structure": "The lowest form found of the neutral, a singlet, from starts that the learned potential OrbMol-v2 proposed. It was relaxed in ωB97X-D3(BJ), in PySCF.", "cross_section": "The binary-encounter-Bethe (BEB) model of Kim and Rudd (Phys. Rev. A 50, 3954), a formula with no fitted constant, on the binding and kinetic energies of Hartree–Fock orbitals from PySCF 2.15.1. Those are in def2-TZVP. The level with the largest share (74%) of the orbital that ωB97X-D3(BJ)'s ion lacks is moved to ωB97M-V's vertical ionisation energy, as is any that lies above that, and the others keep Hartree–Fock's energies, which are often too deep. The rates depend strongly on those levels, so they're rougher than the peak. It's the total over all the ions that a collision gives, but leaves out excitation followed by autoionisation. Orbitals of like energies are listed together. Atoms beyond Ne have that basis uncontracted, and SBKJC core potentials, after Huo and Kim (Chem. Phys. Lett. 319, 576). Ionisation from those cores is left out.", "on_G₀W₀'s_levels": "The same sum, on ωB97X-D3(BJ)'s orbitals in that basis, with their binding energies from PySCF's G₀W₀ (density-fitted, by analytic continuation), and with no level moved. Each estimates a band of the photoelectron spectrum, without spin–orbit coupling, though beyond about 20 eV a real band often breaks up into satellites. Levels that DFT puts deeper than 40 eV only keep DFT's energies, and are marked so. A level's make-up is Löwdin's, in the free atoms' orbitals.", "dipole_and_polarisability": "ωB97M-V without its VV10 term, in PySCF, with all electrons in x2c-TZVPPall and diffuse functions. The polarisability is the electronic part alone, from the dipole in small static fields."}, "checks_against_measurements": ["On 1 measured peak cross section of a transition metal's compound, BEB on Hartree–Fock's levels is off by 0.30 Å² (2.0%), but that is too few to judge. BEB on G₀W₀'s levels is off by 9.7%.", "The rates, and the cross sections away from the peak, aren't checked.", "On 23 measured first photoelectron bands of transition metals' compounds (mostly closed shells), G₀W₀ is off by a mean of 0.25 eV (2.6%) and at most 0.7 eV, which passes the limit of 5% that was set beforehand. Their deeper levels aren't checked.", "On 16 measured polarisabilities (of hydrides, halides, three metallocenes and OsO4), ωB97M-V is off by a mean of 0.31 Å³ (3.6%), which passes the limit of 6% that was set beforehand, as do its trends. It had no case like this one, so this counts as unchecked."], "doubts": ["Some of these results are doubtful; see the notes after them."], "vertical_ionisation_energy_eV": {"ωB97M-V": 7.99, "PBE0-D3(BJ)": 7.89, "r²SCAN-D4": 7.81, "B2GP-PLYP-D3(BJ)": 8.23}, "Hartree–Fock_orbitals_[binding_eV,kinetic_eV,electrons]": [[8.6, 35.9, 2, "moved to the ionisation energy"], [9.2, 41.1, 2], [10.4, 46.8, 2], [10.7, 54.9, 2], [11.0, 54.9, 2], [11.4, 52.2, 2], [12.9, 31.0, 2], [13.4, 32.8, 4], [13.8, 34.5, 4], [14.7, 30.7, 2], [15.0, 32.3, 4], [15.4, 34.3, 2], [15.7, 30.4, 4], [16.2, 31.1, 2], [16.7, 46.2, 2], [17.0, 39.6, 2], [17.2, 50.2, 4], [17.5, 48.8, 4], [18.0, 47.7, 2], [19.1, 31.7, 2], [20.3, 32.4, 2], [20.8, 36.2, 2], [21.6, 63.5, 2], [21.7, 55.4, 2], [22.0, 49.0, 2], [23.4, 35.8, 2], [26.5, 39.3, 4], [26.9, 37.2, 2], [28.9, 36.5, 2], [32.6, 38.4, 2], [40.6, 77.2, 4], [60.4, 59.6, 6], [87.8, 37.2, 2], [306.5, 436.0, 22], [561.7, 794.4, 4]], "BEB_cross_section_Å²": {"8 eV": 0.00237, "10 eV": 0.54, "12 eV": 1.59, "15 eV": 3.93, "20 eV": 9.81, "30 eV": 19.6, "50 eV": 28.3, "70 eV": 30.6, "100 eV": 30.3, "200 eV": 24.7, "500 eV": 14.8, "1000 eV": 9.04}, "its_peak": {"eV": 80, "Å²": 30.7}, "BEB_rate_coefficient_for_Maxwellian_electrons_m³_per_s": {"kT = 2 eV": {"value": 8.8e-16, "with_the_methods'_highest_and_lowest_ionisation_energies": [8.1e-16, 9.3e-16]}, "kT = 3 eV": {"value": 6.1e-15, "with_the_methods'_highest_and_lowest_ionisation_energies": [5.9e-15, 6.3e-15]}, "kT = 5 eV": {"value": 3.8e-14, "with_the_methods'_highest_and_lowest_ionisation_energies": [3.7e-14, 3.8e-14]}, "kT = 10 eV": {"value": 2e-13, "with_the_methods'_highest_and_lowest_ionisation_energies": [2e-13, 2e-13]}}, "on_G₀W₀'s_levels": {"G₀W₀_levels_[binding_eV,kinetic_eV,electrons,make-up]": [[8.0, 42.8, 2, "62% C 2p, 21% Ru 4d"], [8.2, 52.9, 2, "48% Ru 4d, 36% C 2p"], [8.8, 56.0, 2, "61% Ru 4d, 23% C 2p"], [9.4, 53.5, 2, "53% Ru 4d, 27% C 2p"], [9.7, 46.1, 2, "52% C 2p, 36% Ru 4d"], [10.4, 43.1, 2, "53% C 2p, 33% Ru 4d"], [12.0, 31.1, 2, "50% C 2p, 41% H 1s"], [12.4, 33.7, 4, "66% C 2p, 29% H 1s"], [12.8, 34.8, 4, "72% C 2p, 22% H 1s"], [13.6, 33.5, 6, "71% C 2p"], [14.1, 35.1, 4, "66% C 2p, 22% H 1s"], [14.5, 29.8, 2, "68% C 2p, 25% H 1s"], [14.8, 33.1, 2, "66% C 2p, 21% H 1s"], [15.1, 51.7, 4, "58% O 2p, 32% C 2p"], [15.2, 45.3, 2, "39% C 2p, 37% O 2p"], [15.4, 48.7, 6, "41% O 2p, 35% C 2p"], [15.7, 38.5, 2, "51% C 2p"], [17.2, 33.5, 2, "59% C 2p, 20% H 1s"], [18.1, 37.2, 2, "45% C 2p, 21% H 1s"], [18.3, 61.5, 2, "36% O 2p, 23% C 2s"], [18.4, 54.7, 2, "26% O 2p, 26% C 2s"], [18.5, 45.5, 2, "36% C 2p, 25% C 2s"], [19.4, 35.6, 2, "37% C 2s, 34% H 1s"], [20.7, 36.6, 2, "37% C 2s, 31% C 2p"], [22.9, 39.9, 4, "55% C 2s, 22% C 2p"], [23.2, 38.6, 2, "57% C 2s, 21% C 2p"], [25.0, 37.3, 2, "60% C 2s, 20% C 2p"], [27.4, 39.1, 2, "63% C 2s, 24% C 2p"], [34.0, 78.3, 4, "57% O 2s"], [53.4, 60.0, 6, "97% Ru 4p", "DFT's"], [76.9, 37.4, 2, "93% Ru 4s", "DFT's"], [280.5, 435.5, 22, "99% C 1s", "DFT's"], [524.7, 793.7, 4, "100% O 1s", "DFT's"]], "BEB_cross_section_Å²": {"10 eV": 0.895, "12 eV": 2.42, "15 eV": 5.84, "20 eV": 13.5, "30 eV": 24.8, "50 eV": 34.1, "70 eV": 36.2, "100 eV": 35.5, "200 eV": 28.5, "500 eV": 16.9, "1000 eV": 10.3}, "its_peak": {"eV": 76, "Å²": 36.3}, "BEB_rate_coefficient_for_Maxwellian_electrons_m³_per_s": {"kT = 2 eV": 1.3e-15, "kT = 3 eV": 8.9e-15, "kT = 5 eV": 5.2e-14, "kT = 10 eV": 2.6e-13}, "agreement": "Its first level, at 8.04 eV, is within 1% of ωB97M-V's vertical ionisation energy without its spin–orbit shift. Its peak is 18% above that on Hartree–Fock's levels, and its rate at kT = 3 eV is 45% above theirs."}, "in_ωB97M-V": {"dipole_moment_D": 3.28, "mean_polarisability_Å³": 24.3}, "atoms_in_ωB97X-D3(BJ)_Å": "Ru 0.000 0.000 0.000; C 1.543 0.741 1.464; C 0.710 -0.197 2.137; C 1.131 -1.467 2.831; C 2.248 -2.234 2.127; C -0.625 0.355 2.143; C -0.600 1.599 1.467; C 0.747 1.841 1.027; H 2.609 0.619 1.275; H 0.245 -2.113 2.940; H 1.446 -1.208 3.858; H 1.935 -2.544 1.119; H 3.157 -1.621 2.023; H 2.520 -3.135 2.696; H -1.497 -0.113 2.599; H -1.453 2.257 1.305; H 1.105 2.726 0.502; C 2.313 0.762 -1.897; C 1.603 -0.466 -1.329; H 1.632 1.390 -2.495; H 2.729 1.405 -1.104; H 3.153 0.474 -2.555; H 2.319 -1.082 -0.761; H 1.259 -1.098 -2.164; C -0.904 0.622 -1.507; O -1.452 1.025 -2.431; C -0.602 -1.741 -0.277; O -0.959 -2.824 -0.413", "notes_on_the_results": {"doubts": ["In B2GP-PLYP-D3(BJ), Ru(EtCp)Et(CO)2⁺ at the neutral's structure slid away from the electronic state that it started in."]}, "run_times": ["ωB97X-D3(BJ) relaxations of a neutral species, with its vibrations, and its single points in four functionals and with spin–orbit coupling, and its ions at that structure, its Hartree–Fock orbitals and its dipole in small fields, in PySCF (28 atoms): 2,943 s on 16 vCPUs (Intel Xeon).", "ωB97X-D3(BJ) single points of a neutral and its cation, with the neutral's Hartree–Fock orbitals and G0W0 levels, in PySCF (28 atoms): 679 s on 16 vCPUs (AMD EPYC)."]}